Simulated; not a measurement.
{"formula": "PbSe", "space_group": "Fm-3m", "property": "dielectric response", "method": {"name": "r²SCAN perturbation theory for the field, and r²SCAN+rVV10 finite displacements for the vibrations, at 0 K", "program": "dft", "known_error": "In our tests of r²SCAN on salts of Pb or Bi, without spin–orbit coupling, the static permittivity was typically 17% from the measured one and up to 68% (12 crystals), and the electronic permittivity was typically 26% too low where it was over 10 (6 crystals)."}, "notes": ["The indices and the reflectance, at normal incidence, hold well below the gap and above the vibrations, and the polarisability is by Clausius and Mossotti's relation.", "The listed frequencies are harmonic, at Γ and transverse, with each degenerate set given once. Stability away from Γ wasn't calculated.", "The remaining notes are on the crystal's structure and ground state.", "Without spin–orbit coupling, the gap in r²SCAN+rVV10 of a compound of Pb, Bi or Po can be far wider than the real one, as it is in PbTe and Bi₂Te₃.", "With spin–orbit coupling a gap in r²SCAN+rVV10 is usually too narrow, so it needn't be nearer the real one than the gap without."], "caution": "Some of these results are doubtful; see the notes after them.", "values": {"static_permittivity": 198, "electronic_permittivity": 17.6, "ionic_permittivity": 180, "refractive_index": 4.19, "principal_refractive_indices": [4.193, 4.193, 4.193], "birefringence": 0.0, "reflectance_below_the_gap": 0.378, "electronic_polarisability_Å3_per_formula_unit": 11.7, "static_permittivity_tensor": [[198, 0, 0], [0, 198, 0], [0, 0, 198]], "electronic_permittivity_tensor": [[17.6, 0, 0], [0, 17.6, 0], [0, 0, 17.6]], "born_charges_e": [{"site": "Pb", "mean": 4.85}, {"site": "Se", "mean": -4.85}], "infrared_active_frequencies_cm-1": [44], "permittivity_that_each_adds": [180], "other_optical_frequencies_cm-1": [], "highest_polar_longitudinal_frequency_cm-1": 148}, "measured": ["The measured static permittivity is 210 (quoted by Weerdenburg et al., The Journal of Physical Chemistry C, 2024).", "The measured electronic permittivity is 23, from the refractive index (quoted by Egerton, thesis, 1968).", "A static permittivity can change greatly with temperature where a phonon is soft.", "Measured: electronic permittivity 25.2 (298 K).", "Measured: electronic permittivity 25.2 (NaCl type, 77 K).", "Measured: electronic permittivity 22.9 (NaCl type, 300 K).", "Measured: refractive index 4.59 (at 3000 nm, average of several specimens, reflection).", "Measured: refractive index 4.59 (at 3000 nm, 298 K, reflection coefficient).", "Measured: refractive index 4.65 (at 1240 nm).", "Measured: static permittivity 250 (298 K, from measured phonon frequencies via Lyddane-Sachs-Teller relation).", "Measured: static permittivity 210 (rock salt, 300 K).", "Measured: static permittivity 250 (rock-salt).", "Measured: zone-centre LO phonon 133 cm⁻¹ (NaCl type, 300 K).", "Measured: zone-centre TO phonon 44 cm⁻¹ (300 K).", "Measured: zone-centre TO phonon 44 cm⁻¹ (NaCl type, 77 K)."], "structure": {"cell": {"a": 6.14}, "sites": [["Pb", "4a", 0, 0, 0], ["Se", "4b", 0.5, 0.5, 0.5]], "relaxed_in": "r²SCAN+rVV10", "starting_structure": "a measured one from the Crystallography Open Database"}, "ground_state": {"method": "r²SCAN+rVV10", "program": "dft", "energy_above_hull_meV_per_atom": 0, "magnetic_order": "none"}, "notes_on_the_results": {"notes": ["The ions' part of the static permittivity comes from the vibration at 44 cm⁻¹, whose kinetic energy is 72% Se and 28% Pb.", "Spin–orbit coupling closes the gap in r²SCAN+rVV10, so these values, which leave it out, may be far off.", "With so narrow a gap the electronic permittivity can be far off.", "The structure's symmetry forbids piezoelectricity.", "The remaining notes are on the crystal's structure and ground state.", "An estimate puts this formula's other structure higher. It rests on a stored DFT result in the DFT code's r²SCAN+rVV10."]}, "run_times": {"this_property": ["r²SCAN+rVV10 finite-difference Γ-point phonons with their ground state (2 atoms, 9×9×9 k-mesh): 13 s on 4 vCPUs (Intel Xeon).", "r²SCAN+rVV10 finite-difference Γ-point phonons with their ground state (2 atoms, 14×14×14 k-mesh): 38 s on 16 vCPUs (Intel Xeon).", "r²SCAN DFPT permittivity and Born charges with their ground state (2 atoms, 9×9×9 k-mesh, 12×12×12 k-mesh for the field's response in a reduced basis): 42 s on 4 vCPUs (Intel Xeon).", "Together these used 14 vCPU-minutes."]}}